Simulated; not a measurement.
{"series": "Wurtzites with 4 La on cation sites, in a cell of 48 formula units, as a film at +1% strain", "what_changes": "the host", "about": "These values are gathered from the members' own records, and the series may have further members that aren't given here. A pair of members is compared in the methods that have both. The methods disagree on it if two put it in opposite orders, each by more than any stated margin, and it's otherwise too close to tell if one is within that margin. Signs are counted likewise. A percentage is null where the mean size is within the margin. Agreement between methods doesn't show that they're right.", "quantities": [{"quantity": "the wurtzite phase's gap, in eV", "methods_and_checks": ["DFT, from structures that the learned potential PET-MAD proposed. Each semilocal functional has its own relaxations, and any other method is a single point on those of r²SCAN+rVV10. A film is a bulk cell, strained from its own composition's stress-free wurtzite phase. The gap counts a defect's level. The nearest checks against measurements follow. The HSE06 gap, against AlScN, AlBN, AlYN and ZnMgO films: 12% off on 13 values (mark 10%); the changes are 39% off; 7 of 8 go the right way. This missed our marks."], "members": [{"member": "AlN", "r²SCAN+rVV10": 3.37, "r²SCAN": 3.39, "PBEsol": 2.75, "LDA": 2.9, "HSE06": 4.2}, {"member": "GaN", "r²SCAN+rVV10": 1.84, "r²SCAN": 1.84, "PBEsol": 1.4, "LDA": 1.58, "HSE06": 2.75}, {"member": "Al0.75Sc0.25N", "r²SCAN+rVV10": 2.88, "r²SCAN": 2.92, "PBEsol": 2.49, "LDA": 2.44, "HSE06": 3.71}, {"member": "Al0.67Sc0.33N", "r²SCAN+rVV10": 2.93, "r²SCAN": 2.96, "PBEsol": 2.48, "LDA": 2.49, "HSE06": 3.76}], "agreement": {"margin": 0.03, "all methods": {"on_each_member's_sign": {"agree": 4, "disagree": 0}, "on_each_pair's_order": {"agree": 5, "disagree": 0, "too_close_to_tell": 1}}, "r²SCAN against r²SCAN+rVV10": {"on_each_member's_sign": {"agree": 4, "disagree": 0}, "on_each_pair's_order": {"agree": 6, "disagree": 0}, "mean_difference": 0.0225, "mean_absolute_difference_as_percent_of_the_mean_size": 0.8, "mean_absolute_difference_in_changes_between_members_as_percent_of_their_mean_size": 2.8}, "PBEsol against r²SCAN+rVV10": {"on_each_member's_sign": {"agree": 4, "disagree": 0}, "on_each_pair's_order": {"agree": 5, "disagree": 0, "too_close_to_tell": 1}, "mean_difference": -0.475, "mean_absolute_difference_as_percent_of_the_mean_size": 17.2, "mean_absolute_difference_in_changes_between_members_as_percent_of_their_mean_size": 15.1}, "LDA against r²SCAN+rVV10": {"on_each_member's_sign": {"agree": 4, "disagree": 0}, "on_each_pair's_order": {"agree": 6, "disagree": 0}, "mean_difference": -0.403, "mean_absolute_difference_as_percent_of_the_mean_size": 14.6, "mean_absolute_difference_in_changes_between_members_as_percent_of_their_mean_size": 13.6}, "HSE06 against r²SCAN+rVV10": {"on_each_member's_sign": {"agree": 4, "disagree": 0}, "on_each_pair's_order": {"agree": 6, "disagree": 0}, "mean_difference": 0.85, "mean_absolute_difference_as_percent_of_the_mean_size": 30.9, "mean_absolute_difference_in_changes_between_members_as_percent_of_their_mean_size": 5.2}}}, {"quantity": "the barrier to uniform reversal by the layered hexagonal structure, in meV per formula unit", "methods_and_checks": ["DFT, from structures that the learned potential PET-MAD proposed. Each semilocal functional has its own relaxations, and any other method is a single point on those of r²SCAN+rVV10. A film is a bulk cell, strained from its own composition's stress-free wurtzite phase. A barrier is its top over the starting state, so it leaves out the larger climb from any lower structure on the way. Barriers have no measured values. The nearest checks against measurements follow, for r²SCAN+rVV10. The steepest slope of a uniform reversal's energy against its polarisation, in stress-free cells, against alloy films' coercive fields: 4.0 times as large on 9 values (mark 50%). This missed our marks. In clamped AlScN it's 6 times. Films switch by nuclei and moving walls. That slope's relative changes, against those of coercive fields: the changes are 39% off; 12 of 14 go the right way. This met our marks."], "members": [{"member": "AlN", "r²SCAN+rVV10": 383.8, "r²SCAN": 385.3, "PBEsol": 344.4, "LDA": 354.3, "HSE06": 378.1}, {"member": "GaN", "r²SCAN+rVV10": 470.7, "r²SCAN": 461.8, "PBEsol": 444.2, "LDA": 467.6, "HSE06": 468.4}, {"member": "Al0.75Sc0.25N", "r²SCAN+rVV10": 282.7, "r²SCAN": 288.0, "PBEsol": 237.0, "LDA": 240.3, "HSE06": 278.1}, {"member": "Al0.67Sc0.33N", "r²SCAN+rVV10": 247.4, "r²SCAN": 253.5, "PBEsol": 205.8, "LDA": 207.4, "HSE06": 244.1}], "agreement": {"margin": 2.0, "all methods": {"on_each_member's_sign": {"agree": 4, "disagree": 0}, "on_each_pair's_order": {"agree": 6, "disagree": 0}}, "r²SCAN against r²SCAN+rVV10": {"on_each_member's_sign": {"agree": 4, "disagree": 0}, "on_each_pair's_order": {"agree": 6, "disagree": 0}, "mean_difference": 1.0, "mean_absolute_difference_as_percent_of_the_mean_size": 1.6, "mean_absolute_difference_in_changes_between_members_as_percent_of_their_mean_size": 6.3}, "PBEsol against r²SCAN+rVV10": {"on_each_member's_sign": {"agree": 4, "disagree": 0}, "on_each_pair's_order": {"agree": 6, "disagree": 0}, "mean_difference": -38.3, "mean_absolute_difference_as_percent_of_the_mean_size": 11.1, "mean_absolute_difference_in_changes_between_members_as_percent_of_their_mean_size": 7.8}, "LDA against r²SCAN+rVV10": {"on_each_member's_sign": {"agree": 4, "disagree": 0}, "on_each_pair's_order": {"agree": 6, "disagree": 0}, "mean_difference": -28.7, "mean_absolute_difference_as_percent_of_the_mean_size": 8.3, "mean_absolute_difference_in_changes_between_members_as_percent_of_their_mean_size": 16.7}, "HSE06 against r²SCAN+rVV10": {"on_each_member's_sign": {"agree": 4, "disagree": 0}, "on_each_pair's_order": {"agree": 6, "disagree": 0}, "mean_difference": -3.97, "mean_absolute_difference_as_percent_of_the_mean_size": 1.1, "mean_absolute_difference_in_changes_between_members_as_percent_of_their_mean_size": 1.5}}}, {"quantity": "the barrier on the lowest free path found, in meV per formula unit", "methods_and_checks": ["DFT, from structures that the learned potential PET-MAD proposed. Each semilocal functional has its own relaxations, and any other method is a single point on those of r²SCAN+rVV10. A film is a bulk cell, strained from its own composition's stress-free wurtzite phase. A barrier is its top over the starting state, so it leaves out the larger climb from any lower structure on the way. On a free path the rows of atoms needn't reverse in step, so its barrier depends on the cell's size. The main method is r²SCAN+rVV10. The other methods have only the saddle that is highest in the main one. Barriers have no measured values. The nearest checks against measurements follow, for r²SCAN+rVV10. The steepest slope of a uniform reversal's energy against its polarisation, in stress-free cells, against alloy films' coercive fields: 4.0 times as large on 9 values (mark 50%). This missed our marks. In clamped AlScN it's 6 times. Films switch by nuclei and moving walls. That slope's relative changes, against those of coercive fields: the changes are 39% off; 12 of 14 go the right way. This met our marks."], "members": [{"member": "AlN", "r²SCAN+rVV10": 58.0, "r²SCAN": 53.2, "PBEsol": 58.8, "LDA": 61.9, "HSE06": 53.4}, {"member": "GaN", "r²SCAN+rVV10": 86.3, "r²SCAN": 81.1, "PBEsol": 81.0, "LDA": 86.4, "HSE06": 79.9}, {"member": "Al0.75Sc0.25N", "r²SCAN+rVV10": 56.2, "r²SCAN": 53.4, "PBEsol": 53.0, "LDA": 55.6, "HSE06": 52.8}, {"member": "Al0.67Sc0.33N", "r²SCAN+rVV10": 58.8, "r²SCAN": 55.2, "PBEsol": 57.7, "LDA": 61.2, "HSE06": 54.6}], "agreement": {"margin": 2.0, "all methods": {"on_each_member's_sign": {"agree": 4, "disagree": 0}, "on_each_pair's_order": {"agree": 3, "disagree": 0, "too_close_to_tell": 3}}, "r²SCAN against r²SCAN+rVV10": {"on_each_member's_sign": {"agree": 4, "disagree": 0}, "on_each_pair's_order": {"agree": 3, "disagree": 0, "too_close_to_tell": 3}, "mean_difference": -4.1, "mean_absolute_difference_as_percent_of_the_mean_size": 6.3, "mean_absolute_difference_in_changes_between_members_as_percent_of_their_mean_size": 9.2}, "PBEsol against r²SCAN+rVV10": {"on_each_member's_sign": {"agree": 4, "disagree": 0}, "on_each_pair's_order": {"agree": 4, "disagree": 0, "too_close_to_tell": 2}, "mean_difference": -2.2, "mean_absolute_difference_as_percent_of_the_mean_size": 4.0, "mean_absolute_difference_in_changes_between_members_as_percent_of_their_mean_size": 22.4}, "LDA against r²SCAN+rVV10": {"on_each_member's_sign": {"agree": 4, "disagree": 0}, "on_each_pair's_order": {"agree": 4, "disagree": 0, "too_close_to_tell": 2}, "mean_difference": 1.45, "mean_absolute_difference_as_percent_of_the_mean_size": 2.7, "mean_absolute_difference_in_changes_between_members_as_percent_of_their_mean_size": 17.3}, "HSE06 against r²SCAN+rVV10": {"on_each_member's_sign": {"agree": 4, "disagree": 0}, "on_each_pair's_order": {"agree": 3, "disagree": 0, "too_close_to_tell": 3}, "mean_difference": -4.65, "mean_absolute_difference_as_percent_of_the_mean_size": 7.2, "mean_absolute_difference_in_changes_between_members_as_percent_of_their_mean_size": 10.3}}}, {"quantity": "the polarisation that reverses by the layered hexagonal structure, in μC/cm²", "methods_and_checks": ["DFT, from structures that the learned potential PET-MAD proposed. Each semilocal functional has its own relaxations, and any other method is a single point on those of r²SCAN+rVV10. A film is a bulk cell, strained from its own composition's stress-free wurtzite phase. The nearest checks against measurements follow, for r²SCAN+rVV10. The polarisation, against the remanent one of AlScN, AlBN, AlYN, AlGdN, GaScN and ZnMgO films: 7% off on 15 values (mark 10%); the changes are 37% off; 6 of 6 go the right way. This met our marks."], "members": [{"member": "AlN", "r²SCAN+rVV10": 122.6, "r²SCAN": 122.4, "PBEsol": 121.2, "LDA": 123.1}, {"member": "GaN", "r²SCAN+rVV10": 122.5, "r²SCAN": 122.0, "PBEsol": 122.0, "LDA": 124.4}, {"member": "Al0.75Sc0.25N", "r²SCAN+rVV10": 105.0, "r²SCAN": 105.3, "PBEsol": 102.9, "LDA": 103.8}, {"member": "Al0.67Sc0.33N", "r²SCAN+rVV10": 98.2, "r²SCAN": 98.8, "PBEsol": 96.0, "LDA": 96.4}], "agreement": {"margin": 0.3, "all methods": {"on_each_member's_sign": {"agree": 4, "disagree": 0}, "on_each_pair's_order": {"agree": 5, "disagree": 1}}, "r²SCAN against r²SCAN+rVV10": {"on_each_member's_sign": {"agree": 4, "disagree": 0}, "on_each_pair's_order": {"agree": 5, "disagree": 0, "too_close_to_tell": 1}, "mean_difference": 0.05, "mean_absolute_difference_as_percent_of_the_mean_size": 0.4, "mean_absolute_difference_in_changes_between_members_as_percent_of_their_mean_size": 4.2}, "PBEsol against r²SCAN+rVV10": {"on_each_member's_sign": {"agree": 4, "disagree": 0}, "on_each_pair's_order": {"agree": 5, "disagree": 0, "too_close_to_tell": 1}, "mean_difference": -1.55, "mean_absolute_difference_as_percent_of_the_mean_size": 1.4, "mean_absolute_difference_in_changes_between_members_as_percent_of_their_mean_size": 6.4}, "LDA against r²SCAN+rVV10": {"on_each_member's_sign": {"agree": 4, "disagree": 0}, "on_each_pair's_order": {"agree": 5, "disagree": 0, "too_close_to_tell": 1}, "mean_difference": -0.15, "mean_absolute_difference_as_percent_of_the_mean_size": 1.2, "mean_absolute_difference_in_changes_between_members_as_percent_of_their_mean_size": 14.1}}}]}